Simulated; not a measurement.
{"formula": "Cu2PdGe", "space_group": "I-4m2", "property": "band gap", "method": {"name": "HSE06, without phonons or spin–orbit coupling", "program": "dft", "known_error": "In our tests HSE06 closed several narrow gaps, of up to 0.3 eV, and an optical one of 0.75 eV. A zero can also be false where the real crystal has a lower symmetry."}, "values": {"band_gap_eV": 0.0}, "structure": {"cell": {"a": 3.749, "c": 7.505}, "sites": [["Cu", "2a", 0, 0, 0], ["Cu", "2c", 0, 0.5, 0.25], ["Pd", "2b", 0, 0, 0.5], ["Ge", "2d", 0, 0.5, 0.75]], "relaxed_in": "r²SCAN", "starting_structure": "a calculated one from the Alexandria database"}, "ground_state": {"method": "r²SCAN", "program": "dft", "energy_above_hull_meV_per_atom": 77, "band_gap_eV": 0.0, "magnetic_order": "none"}, "notes_on_the_results": {"notes": ["The remaining notes are on the crystal's structure and ground state.", "The crystal's relaxation began in space group Imm2 with 4 atoms in the primitive cell, and ended within 0.03 Å of the higher symmetry of space group I-4m2."]}, "run_times": {"this_property": ["HSE06 single point with band energies (4 atoms, 245 k-points, bands at 6 k-points): 10 s on 16 vCPUs (AMD EPYC)."]}}